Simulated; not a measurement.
{"formula": "BaHg(SeO3)2", "space_group": "R-3", "property": "spin–orbit splittings at the band edges", "method": {"name": "r²SCAN with spin–orbit coupling", "program": "dft", "known_error": "In our tests on 11 semiconductors with no atom heavier than tellurium, r²SCAN's split-off energies were typically 5% under the measured ones (in Carrier and Wei, arXiv:cond-mat/0403409), while its gaps are usually too narrow, and its spin splittings have had only one test against measurement (Sakano et al., arXiv:1205.3005)."}, "notes": ["The bands, and so the gap, were made self-consistent with spin–orbit coupling, with no atom moved.", "The crystal has an inversion, which with time reversal keeps every level twofold, so no band's spins are split.", "Coordinates of k are in the reciprocal axes of the conventional cell.", "The remaining notes are on the crystal's structure and ground state.", "The gap in r²SCAN is typically 20 to 30% too narrow, by our tests."], "structure": {"cell": {"a": 5.636, "c": 18.488}, "sites": [["Ba", "3a", 0, 0, 0], ["Hg", "3b", 0, 0, 0.5], ["Se", "6c", 0, 0, 0.2071], ["O", "18f", 0.0381, 0.425, 0.914]], "relaxed_in": "r²SCAN", "starting_structure": "a calculated one from the Alexandria database"}, "values": {"r²SCAN_gap_without_the_coupling_eV": 2.88, "r²SCAN_gap_with_the_coupling_eV": 2.88, "valence_top_at": "zone-boundary point k = (0, 0, 1.5)", "conduction_bottom_at": "Γ", "valence_spin_splitting_meV": 0, "valence_spin_splitting_coefficient_α_eV_Å": 0, "conduction_spin_splitting_meV": 0, "conduction_spin_splitting_coefficient_α_eV_Å": 0}, "ground_state": {"method": "r²SCAN", "program": "dft", "energy_above_hull_meV_per_atom": 61, "magnetic_order": "none"}, "notes_on_the_results": {"notes": ["Without the coupling, neither edge is a threefold level that lies clear of the other bands, so no split-off energy is given."]}, "run_times": {"this_property": ["r²SCAN+SOC single point with band energies (10 atoms, 4×4×4 k-mesh, with a search for the band edges over many further k-points): 9 s on 16 vCPUs (Intel Xeon)."]}}